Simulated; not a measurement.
{"material": "amorphous AlTaO₄ on Ge", "family": "amorphous insulators on silicon, germanium and other cubic channels", "design": {"channel": "Ge", "host": "Ta", "guest": "Al", "share": 0.5, "nitrogen": 0}, "what": "one cell of amorphous AlTaO₄", "formula": "Al18Ta18O72", "method": "Quenched from the melt with the learned potential PET-MAD, which also gave the vibrations, and relaxed with its cell in r²SCAN (our DFT code). The gap with vibrations is from one snapshot, so its difference from the gap at rest is noisy. A gap is at Γ. It passes over one filled level for every 20 anions, and up to as many empty ones that are spread over fewer than ten atoms. The optical permittivity is from r²SCAN in VASP.", "check_against_measurements": {"summary": "This method failed its check, against internal photoemission from one group on 12 channels and photoemission from seven groups on silicon. Between channels, a change in the insulator's conduction edge over the channel's valence edge was 0.68 eV off (root mean square), where 0.5 was allowed and predicting no change gives 0.70. A change of insulator was 0.69 eV off for electrons, against 0.64, and 0.87 for holes, against 0.92. Without silica, both were about twice as far off as predicting no change. Against internal photoemission, the conduction edges of insulators other than silica lay 0.5 eV too low on silicon, on average, and 0.5 eV too high on germanium. Barriers for holes were 0.7 eV too high on average, and Al₂O₃'s and HfO₂'s on silicon 0.9 to 2.3 eV too high. Nine of the alloy channels weren't compared, SiGe among them. The channel's gap, which the barrier for electrons subtracts, is unchecked, as are the density, the permittivity and the bonds.", "properties": {}}, "caveats": ["By our own rule, a cell is partly crystallised if its cations' strongest Bragg peak is over half a perfect crystal's. Glassy ones have 0.15 to 0.4 of it, and some lie between.", "The hybrid's gaps of these glasses can miss those of real films by about 2 eV either way. Silica's is 9.9 eV against a measured 8.9 (Afanas'ev and Stesmans, 2000)."], "quench_ps": 14.4, "partly_crystallised": false, "density_g_cm3": 5.226, "optical_permittivity_zz": 3.101, "gap_ev": {"r2scan": 4.295, "hse06": 5.447, "dielectric_dependent_pbe0": 6.933, "dielectric_dependent_pbe0_with_vibrations": 6.349}, "cations": {"Al": {"anions_around": 4.444, "median_bond_angstrom": 1.798}, "Ta": {"anions_around": 5.167, "median_bond_angstrom": 1.933}}, "largest_force_left_ev_angstrom": 0.044, "structure_from_learned_potential": {"lattice_angstrom": [[11.586, 0.0, 0.0], [0.0, 11.586, 0.0], [0.0, 0.0, 11.586]], "sites_fractional": [["O", 0.9453, 0.9155, 0.2274], ["O", 0.6044, 0.3097, 0.3195], ["O", 0.2028, 0.8766, 0.2662], ["O", 0.1203, 0.319, 0.0018], ["O", 0.0756, 0.1131, 0.3006], ["O", 0.4353, 0.4558, 0.814], ["Ta", 0.2862, 0.3341, 0.3846], ["Ta", 0.1477, 0.2269, 0.1252], ["Ta", 0.2748, 0.617, 0.5311], ["O", 0.1117, 0.0654, 0.0826], ["Ta", 0.1007, 0.6347, 0.7733], ["O", 0.5982, 0.8389, 0.9622], ["O", 0.3066, 0.1981, 0.1076], ["Ta", 0.8109, 0.5421, 0.5122], ["Ta", 0.9403, 0.3182, 0.6472], ["O", 0.6265, 0.1638, 0.5037], ["Al", 0.6971, 0.6315, 0.2526], ["O", 0.2944, 0.2745, 0.7121], ["O", 0.9944, 0.7364, 0.7008], ["O", 0.0456, 0.1758, 0.6398], ["Al", 0.6531, 0.2878, 0.5932], ["Al", 0.051, 0.4886, 0.4249], ["Al", 0.6, 0.8757, 0.2815], ["O", 0.0508, 0.5429, 0.8922], ["O", 0.7965, 0.2497, 0.6455], ["O", 0.1956, 0.3214, 0.2574], ["Al", 0.4319, 0.5811, 0.2974], ["O", 0.3495, 0.8459, 0.0502], ["O", 0.9059, 0.1224, 0.4667], ["O", 0.3921, 0.8734, 0.7882], ["Al", 0.5657, 0.427, 0.4122], ["O", 0.7256, 0.8139, 0.7515], ["O", 0.3951, 0.1995, 0.3578], ["O", 0.2035, 0.4854, 0.4318], ["Ta", 0.7803, 0.9599, 0.7902], ["O", 0.797, 0.6616, 0.9608], ["Al", 0.843, 0.817, 0.2915], ["O", 0.9869, 0.3387, 0.7995], ["O", 0.4562, 0.0522, 0.9714], ["Al", 0.3809, 0.7185, 0.7775], ["O", 0.8158, 0.9099, 0.9499], ["O", 0.154, 0.7307, 0.4826], ["O", 0.9965, 0.3638, 0.4931], ["Ta", 0.8864, 0.4348, 0.2125], ["Ta", 0.6464, 0.2258, 0.8895], ["Al", 0.9369, 0.0488, 0.6031], ["Al", 0.332, 0.8268, 0.334], ["O", 0.3916, 0.5912, 0.1589], ["O", 0.7217, 0.15, 0.0125], ["O", 0.9242, 0.0158, 0.7565], ["Ta", 0.0131, 0.7811, 0.5381], ["O", 0.6923, 0.419, 0.5095], ["Al", 0.669, 0.6822, 0.7127], ["Ta", 0.3704, 0.9233, 0.6139], ["O", 0.6139, 0.7, 0.1313], ["O", 0.9058, 0.8033, 0.4244], ["O", 0.5175, 0.6648, 0.7232], ["O", 0.6116, 0.9988, 0.3773], ["O", 0.7398, 0.3578, 0.8955], ["O", 0.1557, 0.5573, 0.6463], ["O", 0.8714, 0.4716, 0.6477], ["O", 0.9017, 0.4363, 0.0345], ["Ta", 0.5493, 0.1661, 0.3473], ["Al", 0.1999, 0.1782, 0.6334], ["O", 0.796, 0.1155, 0.2464], ["O", 0.0166, 0.4991, 0.2746], ["O", 0.4125, 0.44, 0.3592], ["O", 0.9838, 0.2804, 0.1869], ["O", 0.5526, 0.1243, 0.1809], ["O", 0.2773, 0.048, 0.6478], ["O", 0.8067, 0.5511, 0.3407], ["Al", 0.4889, 0.6395, 0.0622], ["Ta", 0.743, 0.5071, 0.9723], ["O", 0.4599, 0.8413, 0.2655], ["O", 0.829, 0.7296, 0.1693], ["O", 0.2249, 0.2493, 0.5013], ["O", 0.3328, 0.9082, 0.4618], ["O", 0.2333, 0.7013, 0.8226], ["O", 0.5717, 0.283, 0.7297], ["O", 0.4418, 0.6747, 0.9194], ["Ta", 0.913, 0.1887, 0.3236], ["O", 0.6903, 0.9253, 0.1599], ["O", 0.5795, 0.5646, 0.3362], ["Al", 0.6986, 0.0752, 0.1374], ["O", 0.7793, 0.99, 0.604], ["Ta", 0.74, 0.7954, 0.0408], ["O", 0.6707, 0.0801, 0.8053], ["O", 0.6831, 0.5606, 0.8091], ["O", 0.3702, 0.5054, 0.5983], ["O", 0.9712, 0.5995, 0.4931], ["O", 0.5245, 0.9619, 0.5996], ["Ta", 0.4216, 0.3655, 0.6851], ["Al", 0.4471, 0.1675, 0.0658], ["Ta", 0.0895, 0.9762, 0.2171], ["Al", 0.0138, 0.402, 0.9323], ["O", 0.7275, 0.6584, 0.5748], ["Al", 0.532, 0.5653, 0.8479], ["O", 0.3331, 0.7457, 0.625], ["O", 0.0345, 0.9365, 0.5629], ["O", 0.3491, 0.6747, 0.3887], ["O", 0.5021, 0.3434, 0.5364], ["O", 0.6995, 0.775, 0.3338], ["O", 0.7421, 0.5073, 0.1462], ["Al", 0.6506, 0.0133, 0.5299], ["O", 0.5193, 0.2659, 0.9757], ["Ta", 0.4461, 0.8959, 0.9462], ["O", 0.8331, 0.3314, 0.3282], ["O", 0.5789, 0.5232, 0.9945]]}, "structure_after_r2scan": {"lattice_angstrom": [[11.412, 0.296, -0.061], [0.296, 11.689, 0.391], [-0.061, 0.391, 11.68]], "sites_fractional": [["O", 0.9467, 0.9104, 0.1834], ["O", 0.6063, 0.3103, 0.3172], ["O", 0.2068, 0.8689, 0.2543], ["O", 0.1319, 0.3385, 0.0032], ["O", 0.059, 0.0755, 0.3158], ["O", 0.4366, 0.4463, 0.8145], ["Ta", 0.2877, 0.3431, 0.3905], ["Ta", 0.1612, 0.2431, 0.1286], ["Ta", 0.2725, 0.6234, 0.5356], ["O", 0.1264, 0.0887, 0.0932], ["Ta", 0.0903, 0.6467, 0.7705], ["O", 0.5992, 0.8715, 0.957], ["O", 0.3236, 0.2179, 0.1174], ["Ta", 0.8018, 0.5416, 0.5144], ["Ta", 0.9405, 0.3183, 0.6563], ["O", 0.6315, 0.1581, 0.5023], ["Al", 0.6969, 0.6274, 0.2485], ["O", 0.3, 0.2705, 0.7109], ["O", 0.978, 0.7427, 0.6856], ["O", 0.0495, 0.1748, 0.6488], ["Al", 0.6556, 0.2788, 0.5911], ["Al", 0.0455, 0.5028, 0.4296], ["Al", 0.6032, 0.8744, 0.2912], ["O", 0.0316, 0.5488, 0.8817], ["O", 0.7998, 0.2441, 0.6585], ["O", 0.2017, 0.3291, 0.2624], ["Al", 0.4278, 0.5874, 0.3003], ["O", 0.3753, 0.8336, 0.0442], ["O", 0.9048, 0.1364, 0.4799], ["O", 0.39, 0.8744, 0.7859], ["Al", 0.5676, 0.4234, 0.4088], ["O", 0.7142, 0.8054, 0.7499], ["O", 0.403, 0.2064, 0.3642], ["O", 0.2015, 0.4948, 0.44], ["Ta", 0.7825, 0.9441, 0.7844], ["O", 0.7856, 0.653, 0.9575], ["Al", 0.8345, 0.8288, 0.263], ["O", 0.9936, 0.3374, 0.8044], ["O", 0.4206, 0.0644, 0.9727], ["Al", 0.3723, 0.7211, 0.7864], ["O", 0.8246, 0.8863, 0.9414], ["O", 0.1439, 0.7351, 0.4742], ["O", 0.9918, 0.3826, 0.5082], ["Ta", 0.8916, 0.4357, 0.2181], ["Ta", 0.6688, 0.2157, 0.8844], ["Al", 0.9434, 0.0502, 0.6108], ["Al", 0.3352, 0.8297, 0.3343], ["O", 0.3756, 0.6155, 0.1674], ["O", 0.7414, 0.129, 0.0106], ["O", 0.9273, 0.005, 0.7589], ["Ta", 0.9994, 0.7923, 0.5212], ["O", 0.695, 0.4114, 0.5071], ["Al", 0.6582, 0.677, 0.7141], ["Ta", 0.3687, 0.9205, 0.6057], ["O", 0.6048, 0.7029, 0.1181], ["O", 0.9052, 0.8379, 0.3954], ["O", 0.5066, 0.6611, 0.7314], ["O", 0.6149, 0.9923, 0.3819], ["O", 0.7555, 0.3458, 0.8976], ["O", 0.1567, 0.5683, 0.6541], ["O", 0.8582, 0.4708, 0.6547], ["O", 0.905, 0.4278, 0.0399], ["Ta", 0.5574, 0.1667, 0.3428], ["Al", 0.2046, 0.1814, 0.636], ["O", 0.7903, 0.1122, 0.2584], ["O", 0.0193, 0.5003, 0.2795], ["O", 0.4123, 0.4453, 0.3586], ["O", 0.9978, 0.2743, 0.2008], ["O", 0.5605, 0.1229, 0.1775], ["O", 0.2779, 0.0465, 0.6419], ["O", 0.8072, 0.5409, 0.3426], ["Al", 0.4516, 0.6942, 0.0711], ["Ta", 0.7404, 0.4933, 0.9719], ["O", 0.4629, 0.8473, 0.2638], ["O", 0.8309, 0.7205, 0.1637], ["O", 0.2206, 0.253, 0.5016], ["O", 0.3323, 0.9127, 0.4538], ["O", 0.2203, 0.7111, 0.8255], ["O", 0.5803, 0.2769, 0.7293], ["O", 0.4377, 0.6634, 0.925], ["Ta", 0.9134, 0.1784, 0.328], ["O", 0.7072, 0.9188, 0.1745], ["O", 0.579, 0.5631, 0.3319], ["Al", 0.7095, 0.0683, 0.1424], ["O", 0.7851, 0.9793, 0.6042], ["Ta", 0.7396, 0.7801, 0.0334], ["O", 0.6755, 0.0689, 0.806], ["O", 0.6796, 0.5534, 0.8144], ["O", 0.3742, 0.5067, 0.5988], ["O", 0.9562, 0.6133, 0.4912], ["O", 0.5252, 0.9538, 0.5981], ["Ta", 0.4263, 0.3622, 0.6886], ["Al", 0.4549, 0.1713, 0.0623], ["Ta", 0.0874, 0.9723, 0.2059], ["Al", 0.0112, 0.4072, 0.9299], ["O", 0.7065, 0.6525, 0.5735], ["Al", 0.5252, 0.5529, 0.8614], ["O", 0.3229, 0.7501, 0.6272], ["O", 0.0343, 0.9367, 0.5592], ["O", 0.354, 0.6804, 0.3964], ["O", 0.5023, 0.3414, 0.5376], ["O", 0.703, 0.7604, 0.3283], ["O", 0.7473, 0.5107, 0.148], ["Al", 0.6524, 0.0057, 0.5309], ["O", 0.5365, 0.2513, 0.9636], ["Ta", 0.4454, 0.9174, 0.933], ["O", 0.8366, 0.3258, 0.3269], ["O", 0.5839, 0.4886, 0.9991]]}, "run_times": ["r²SCAN and HSE06 on the channel's crystal in our DFT code (8 atoms): 44 s on 16 vCPUs (Intel Xeon).", "melt, quench and vibrations of the glass with PET-MAD, 6 runs (108 atoms): 1,697 to 1,790 s each on 4 vCPUs (AMD EPYC).", "r²SCAN relaxation of the glass in our DFT code, 6 runs (108 atoms): 125 to 575 s each on 16 vCPUs (AMD EPYC).", "levels of the glass in our DFT code, once with HSE06 and twice with dielectric-dependent PBE0, 6 runs (108 atoms): 189 to 618 s each on 16 vCPUs (AMD EPYC, Intel Xeon).", "melt and quench of the insulator on the channel with PET-MAD, 10 runs (236 atoms): 1,163 to 2,434 s each on 16 vCPUs (AMD EPYC).", "r²SCAN relaxation of the stack in our DFT code, 10 runs (236 atoms): 237 to 800 s each on 16 vCPUs (AMD EPYC, Intel Xeon)."]}